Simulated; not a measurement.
{"series": "Capture at the levels of Na_Zn–v_O in wurtzite ZnO", "what_changes": "the charge", "about": "These values are gathered from the members' own records, and the series may have further members that aren't given here. A pair of members is compared in the methods that have both. The methods disagree on it if two put it in opposite orders, each by more than any stated margin, and it's otherwise too close to tell if one is within that margin. Signs are counted likewise. A percentage is null where the mean size is within the margin. Agreement between methods doesn't show that they're right.", "quantities": [{"quantity": "the level above the valence band, in eV", "methods_and_checks": ["DFT, in supercells of 120 to 224 sites, with the screened hybrid HSE06, r²SCAN with 1/ε∞ of exact exchange (DD-r²SCAN), the middle-range hybrid HISS and plain r²SCAN. Each has its own band edges and its own curves, along the line between the two charges' minima. A small v is a vacancy. HSE06's levels passed their lab check, missing 55 measured ones, mostly in Si, Ge and GaN, by 0.13 eV on average (10% of the gap), while HISS's and r²SCAN's failed it. HSE06's differences within a host missed by 0.14 eV, nearly their own mean size, its only three in oxides were about 0.4 eV too shallow, and no gate oxide or silicon nitride was checked."], "members": [{"member": "(+1/0)", "note": "0 is never the stable charge. It's outside the gap in r²SCAN.", "HSE06": 2.37, "DD-r²SCAN": 2.85, "HISS": 3.01, "r²SCAN": 1.42}, {"member": "(0/-1)", "note": "0 is never the stable charge.", "HSE06": 1.99, "DD-r²SCAN": 2.53, "HISS": 2.65}]}, {"quantity": "the mean of the two charges' relaxation energies, in eV", "methods_and_checks": ["DFT, in supercells of 120 to 224 sites, with the screened hybrid HSE06, r²SCAN with 1/ε∞ of exact exchange (DD-r²SCAN), the middle-range hybrid HISS and plain r²SCAN. Each has its own band edges and its own curves, along the line between the two charges' minima. A small v is a vacancy. These missed their lab check: 20 in HSE06, mostly in GaN, were too large by 0.17 eV on average (53% of their mean), as an offset and not a factor, though changes within a host were good to 28%."], "members": [{"member": "(+1/0)", "note": "0 is never the stable charge. HSE06's, DD-r²SCAN's, HISS's and r²SCAN's rest on an extended curve.", "HSE06": 1.13, "DD-r²SCAN": 1.19, "HISS": 1.27, "r²SCAN": 0.96}, {"member": "(0/-1)", "note": "0 is never the stable charge.", "HSE06": 1.06, "DD-r²SCAN": 1.14, "HISS": 1.23, "r²SCAN": 0.89}], "agreement": {"margin": 0.03, "all methods": {"on_each_member's_sign": {"agree": 2, "disagree": 0}, "on_each_pair's_order": {"disagree": 0}}, "DD-r²SCAN against HSE06": {"on_each_member's_sign": {"agree": 2, "disagree": 0}, "on_each_pair's_order": {"disagree": 0}, "mean_difference": 0.07, "mean_absolute_difference_as_percent_of_the_mean_size": 6.4, "mean_absolute_difference_in_changes_between_members_as_percent_of_their_mean_size": 28.6}, "HISS against HSE06": {"on_each_member's_sign": {"agree": 2, "disagree": 0}, "on_each_pair's_order": {"disagree": 0}, "mean_difference": 0.155, "mean_absolute_difference_as_percent_of_the_mean_size": 14.2, "mean_absolute_difference_in_changes_between_members_as_percent_of_their_mean_size": 42.9}, "r²SCAN against HSE06": {"on_each_member's_sign": {"agree": 2, "disagree": 0}, "on_each_pair's_order": {"disagree": 0}, "mean_difference": -0.17, "mean_absolute_difference_as_percent_of_the_mean_size": 15.5, "mean_absolute_difference_in_changes_between_members_as_percent_of_their_mean_size": 0.0}}}, {"quantity": "the classical barrier to capturing an electron, in eV, where the level is in the gap and the curves give one under 2.5", "methods_and_checks": ["DFT, in supercells of 120 to 224 sites, with the screened hybrid HSE06, r²SCAN with 1/ε∞ of exact exchange (DD-r²SCAN), the middle-range hybrid HISS and plain r²SCAN. Each has its own band edges and its own curves, along the line between the two charges' minima. A small v is a vacancy. These missed their lab check: half of 16 in HSE06 were 0.12 to 2.3 eV where the measured activation energy is under 0.09, so a high one doesn't show that the real capture is slow."], "members": [{"member": "(+1/0)", "note": "0 is never the stable charge. HSE06's, DD-r²SCAN's and HISS's rest on an extended curve.", "DD-r²SCAN": 0.08}, {"member": "(0/-1)", "note": "0 is never the stable charge.", "HSE06": 0.07, "DD-r²SCAN": 0.02, "HISS": 0.04}]}, {"quantity": "the classical barrier to capturing a hole, in eV, where the level is in the gap and the curves give one under 2.5", "methods_and_checks": ["DFT, in supercells of 120 to 224 sites, with the screened hybrid HSE06, r²SCAN with 1/ε∞ of exact exchange (DD-r²SCAN), the middle-range hybrid HISS and plain r²SCAN. Each has its own band edges and its own curves, along the line between the two charges' minima. A small v is a vacancy. These missed their lab check: half of 16 in HSE06 were 0.12 to 2.3 eV where the measured activation energy is under 0.09, so a high one doesn't show that the real capture is slow."], "members": [{"member": "(+1/0)", "note": "0 is never the stable charge."}, {"member": "(0/-1)", "note": "0 is never the stable charge. DD-r²SCAN's and r²SCAN's rest on an extended curve.", "r²SCAN": 0.01}]}]}